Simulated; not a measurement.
{"formula": "CsHgGa2I8", "space_group": "P-3", "property": "effective masses", "method": {"name": "r²SCAN+rVV10 without spin–orbit coupling or phonons, as the bare bands' conductivity masses, averaged over each edge's carriers at 300 K", "program": "The DFT code and BoltzTraP2 26.3.1", "known_error": "We have no test on magnets or on bands as narrow as its holes', whose masses depend strongly on the functional, and whose real carriers often hop as small polarons."}, "notes": ["A carrier's mass is the harmonic mean over directions.", "The distance to the next band is the least at one k-point, among the states within 0.1 eV of the edge.", "Spin–orbit coupling on its heavy atoms can change the masses markedly.", "The moments are held in their order, which a real crystal may have lost at 300 K. Another order, even of nearly the same energy, can halve or double a heavy mass.", "The remaining notes are on the crystal's structure and ground state.", "r²SCAN+rVV10 can choose the wrong magnetic order, or give one to a crystal that really has none."], "caution": "Some of these results are doubtful; see the notes after them.", "values": {"electron_mass_mₑ": 0.53, "electron_masses_by_direction_mₑ": {"in the ab plane": 0.76, "along c": 0.33}, "electron_density_of_states_mass_mₑ": 0.46, "effective_density_of_conduction_states_at_300_K_per_cm3": 7.9e+18, "distance_to_the_next_conduction_band_of_its_spin_eV": 1.52, "hole_mass_mₑ": 3.1, "hole_masses_by_direction_mₑ": {"in the ab plane": 2.4, "along c": 7.0}, "hole_density_of_states_mass_mₑ": 6.8, "effective_density_of_valence_states_at_300_K_per_cm3": 4.4e+20, "distance_to_the_next_valence_band_of_its_spin_eV": 1.3}, "structure": {"cell": {"a": 7.355, "c": 10.684}, "sites": [["Cs", "1a", 0, 0, 0], ["Hg", "1b", 0, 0, 0.5], ["Ga", "2d", "1/3", "2/3", 0.2395], ["I", "2d", "1/3", "2/3", 0.0005], ["I", "6g", -0.0059, 0.3446, 0.3161]], "relaxed_in": "r²SCAN+rVV10", "starting_structure": "a calculated one from the Alexandria database"}, "ground_state": {"method": "r²SCAN+rVV10", "program": "dft", "energy_above_hull_meV_per_atom": 64, "magnetic_order": "antiferromagnetic", "kind_of_order_is_decided_in_this_method": false}, "notes_on_the_results": {"notes": ["The gap of these bands, 0.17 eV, is well under HSE06's, 0.53, so their edges may be other states than the real ones, or have other shapes.", "The magnetic cell is twice as large as the crystal's primitive cell. That folds the bands, so the next band can be the same one, brought from another wavevector.", "The remaining notes are on the crystal's structure and ground state.", "The ground state's band edges weren't searched for again with spin–orbit coupling, so its gap with that may be too wide.", "In r²SCAN+rVV10, a gap as narrow as this crystal's is often half the real one, or less."]}, "run_times": {"this_property": ["r²SCAN+rVV10 single point with band energies, 7 runs (24 atoms, 96 k-points, spin-polarised): from 56 s (bands at 1 k-point) to 9.8 min (bands at 259 k-points) on 16 vCPUs (Intel Xeon), summing to 36 min.", "BoltzTraP2, band interpolation and Boltzmann transport (24 atoms, 4 bands, 366 irreducible k-points): 6 s on 4 vCPUs (AMD EPYC).", "Together these used 9.6 vCPU-hours."]}}